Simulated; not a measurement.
{"formula": "NaCuPS4", "space_group": "I4/mcm", "property": "electric field gradients and quadrupole couplings", "method": {"name": "r²SCAN", "program": "dft", "known_error": "In our tests on 74 crystals, none a known magnet or with a U, 83 quadrupole couplings lay typically 10% from the measured ones, but small ones can be far off, and in four salts with nearly degenerate d orbitals Fe's Mössbauer splittings were mostly 1.6 to 3 times too large."}, "notes": ["The gradients are for atoms at rest. Vzz is the tensor's principal value of largest size. A coupling is the size of eQVzz/h, for the isotope's tabulated quadrupole moment Q (Stone, IAEA, INDC(NDS)-0833, 2021).", "The gradients are those of the magnetic state, whose order, uneven filling of the orbitals or slight distortion can give a site a gradient or an asymmetry that the structure's symmetry forbids. Where it makes a site's atoms differ, the largest is given. An NQR line leaves out the hyperfine field of that order, which would split it.", "The remaining notes are on the crystal's structure and ground state.", "r²SCAN can choose the wrong magnetic order, or give one to a crystal that really has none."], "caution": "The crystal's structure or ground state is in some doubt; see the notes after the results.", "values": {"sites": {"Na": {"Vzz_1e21_V_per_m2": 0.36, "asymmetry": 0.0, "isotope": "23Na", "quadrupole_coupling_size_MHz": 0.91, "highest_NQR_line_MHz": 0.455}, "Cu": {"Vzz_1e21_V_per_m2": -1.77, "asymmetry": 0.41, "Vzz_axis": "at right angles to c", "isotope": "63Cu", "quadrupole_coupling_size_MHz": 9.41, "highest_NQR_line_MHz": 4.84}, "P": {"Vzz_1e21_V_per_m2": -0.66, "asymmetry": 0.0}, "S": {"Vzz_1e21_V_per_m2": 16.5, "asymmetry": 0.6, "isotope": "33S", "quadrupole_coupling_size_MHz": 27.7, "highest_NQR_line_MHz": 14.7}}}, "structure": {"cell": {"a": 7.357, "c": 12.062}, "sites": [["Na", "4a", 0, 0, 0.25], ["Cu", "4d", 0, 0.5, 0], ["P", "4b", 0, 0.5, 0.25], ["S", "16l", 0.1507, 0.6507, 0.1404]], "relaxed_in": "r²SCAN", "starting_structure": "a calculated one, made by putting other elements into a structure from the Materials Project or the Crystallography Open Database and relaxing it with the learned potential PET-OMat"}, "ground_state": {"method": "r²SCAN", "program": "dft", "energy_above_hull_meV_per_atom": 9, "magnetic_order": "antiferromagnetic"}, "notes_on_the_results": {"notes": ["By Löwdin's projections, Cu's d orbitals hold 9.58 electrons, and dxy + dx²−y² − (dxz + dyz)/2 − dz² is −0.34, with z along the axis of Vzz. These counts move charge from anions to cations, so they compare only between sites with like neighbours, and to about 0.03 electron. A positive imbalance makes Vzz more positive, but uneven p orbitals, which aren't counted, often outweigh it.", "The remaining notes are on the crystal's structure and ground state.", "Without a U, the gap in r²SCAN of a compound with moments on an open d shell can be several times too narrow."]}, "run_times": {"this_property": ["r²SCAN single point with electric field gradients (28 atoms, 75 k-points, spin-polarised): 22 s on 16 vCPUs (Intel Xeon).", "r²SCAN single point (28 atoms, 75 k-points, spin-polarised): 24 s on 16 vCPUs (Intel Xeon).", "Together these used 12 vCPU-minutes."]}}